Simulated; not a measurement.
{"formula": "LaAcI4", "space_group": "P2/m", "property": "band gap", "method": {"name": "HSE06, without phonons or spin–orbit coupling", "program": "dft", "known_error": "In our tests HSE06 closed several narrow gaps, of up to 0.3 eV, and an optical one of 0.75 eV. A zero can also be false where the real crystal has a lower symmetry."}, "notes": ["The calculation keeps the crystal's symmetry, so it could miss a gap that needs orbitals or charges to order, or atoms to pair."], "caution": "The crystal's structure or ground state is in some doubt; see the notes after the results.", "structure": {"cell": {"a": 7.51, "b": 4.342, "c": 8.041, "beta": 108.05}, "sites": [["La", "1a", 0, 0, 0], ["Ac", "1e", 0.5, 0.5, 0], ["I", "2m", 0.2335, 0, 0.7186], ["I", "2n", 0.2509, 0.5, 0.2754]], "relaxed_in": "r²SCAN+rVV10", "starting_structure": "a calculated one from the Alexandria database"}, "values": {"band_gap_eV": 0.0, "band_gap_with_spin_orbit_eV": null}, "ground_state": {"method": "r²SCAN+rVV10", "program": "dft", "energy_above_hull_meV_per_atom": 105, "band_gap_eV": 0.0, "band_gap_with_spin_orbit_eV": 0.0, "magnetic_order": "none"}, "notes_on_the_results": {"notes": ["HSE06 with spin–orbit coupling wasn't run, since so plain a metal would have no gap with it either.", "The remaining notes are on the crystal's structure and ground state.", "In our runs, under 1% of the halogen-rich crystals that began from a measured structure were metals without moments. So the real crystal may distort, split its valences or take moments, and have a gap, though HSE06 seldom opened one in such a metal's own structure."]}, "run_times": {"this_property": ["HSE06 single point with band energies (6 atoms, 54 k-points, bands at 13 k-points): 35 s on 16 vCPUs (Intel Xeon)."]}}